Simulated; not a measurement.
{"formula": "Cs3MgSn2Cl9", "space_group": "P-3m1", "property": "relaxed structure and formation energy", "method": {"name": "r²SCAN+rVV10", "program": "dft"}, "notes": ["A learned potential took the relaxation's first steps, and DFT finished it. No distortion of lower symmetry was looked for, except any that an order of spins or orbitals brings, so the crystal may be unstable against one.", "The values with spin–orbit coupling rest on a further run, with no atom moved. All the others leave it out.", "The hull is built from a list of measured and predicted phases of these elements, in the same method. Most of those were relaxed by a learned potential and then loosely by DFT, which in a few left the potential's cell as it was.", "A label such as Cs1 counts that element's sites, in the structure's order.", "The formation energy is relative to bcc Cs, hcp Mg, grey Sn and Cl₂ molecules.", "Our list of phases has no other structure of this formula, so none was compared.", "The gap of a halide in r²SCAN+rVV10 is typically 25 to 35% too narrow, by our tests."], "values": {"formation_energy_eV_per_atom": -1.911, "energy_above_hull_meV_per_atom": 23, "cohesive_energy_eV_per_atom": 3.44, "band_gap_eV": 2.69, "gap_is_direct": false, "least_direct_gap_eV": 2.7, "density_g_per_cm3": 3.53, "volume_Å3_per_atom": 30.75, "magnetic_order": "none", "formation_energy_with_spin_orbit_eV_per_atom": -1.906, "band_gap_with_spin_orbit_eV": 2.6, "least_direct_gap_with_spin_orbit_eV": 2.61, "dimensions_of_bonding": 3, "is_polar": false, "nearest_neighbours_Å": {"Mg–Cl": 2.5, "Sn–Cl": 2.75, "Cs–Cl": 3.76}, "neighbours": {"Cs1": "12 Cl (6 at 3.78 and 6 at 3.79 Å) [CsCl₁₂ cuboctahedron]", "Cs2": "12 Cl (3 at 3.76, 6 at 3.80 and 3 at 3.83 Å) [CsCl₁₂ cuboctahedron]", "Mg": "6 Cl at 2.50 Å [MgCl₆ octahedron]", "Sn": "6 Cl (3 at 2.75 and 3 at 2.80 Å) [SnCl₆ octahedron]", "Cl1": "2 Sn at 2.75 Å (180° apart) and 4 Cs (2 at 3.79 and 2 at 3.83 Å)", "Cl2": "1 Mg at 2.50 Å, 1 Sn at 2.80 Å and 4 Cs (1 at 3.76, 1 at 3.78 and 2 at 3.80 Å)"}, "lowest_mixture_of_other_formulas": [{"formula": "CsSnCl3", "space_group": "P2_1/c", "share_of_atoms": 0.667, "formation_energy_eV_per_atom": -1.724, "structure_is_from": "the Materials Project"}, {"formula": "CsMgCl3", "space_group": "P6_3/mmc", "share_of_atoms": 0.333, "formation_energy_eV_per_atom": -2.352, "structure_is_from": "the Materials Project"}], "energy_above_that_mixture_meV_per_atom": 23}, "structure": {"cell": {"a": 7.585, "c": 9.258}, "sites": [["Cs", "1a", 0, 0, 0], ["Cs", "2d", "1/3", "2/3", 0.3389], ["Mg", "1b", 0, 0, 0.5], ["Sn", "2d", "1/3", "2/3", 0.8212], ["Cl", "3e", 0.5, 0, 0], ["Cl", "6i", 0.1549, 0.8451, 0.6559]], "relaxed_in": "r²SCAN+rVV10", "before_relaxation": {"source": "a calculated one from the Alexandria database", "space_group": "P-3m1", "cell": {"a": 7.718, "c": 9.459}, "sites": [["Cs", "1a", 0, 0, 0], ["Cs", "2d", "1/3", "2/3", 0.3395], ["Mg", "1b", 0, 0, 0.5], ["Sn", "2d", "1/3", "2/3", 0.8219], ["Cl", "3e", 0.5, 0, 0], ["Cl", "6i", 0.1556, 0.8444, 0.655]]}}, "notes_on_the_results": {"notes": ["Through its 6 Cl, Mg shares corners with 6 Sn. Through its 6 Cl, Sn shares corners with 3 Mg and 3 Sn (Sn–Cl–Sn 180°). That count leaves out Cs.", "No moments survive from a start with parallel spins.", "The band gap is indirect, from a point near k = (0, 0.14, 0.03) to Γ. At their nearest, the two edges' k-points lie 0.14 Å⁻¹ apart. The least direct gap lies at Γ. Here k is in the reciprocal axes of the conventional cell."], "on_the_method": {"known_error": "On compounds with a large volume per atom in our tests, it missed measured formation enthalpies by 0.06 eV per atom and volumes by 1.7% on average. Its competing phases and elements may have used any of our builds. Put on one zero, their energies agreed within 0.13 meV per atom in nine of ten, but about one magnetic run in fifty ended in another state."}}, "run_times": {"relaxation_and_ground_state": ["The learned potential PET-MAD, first guess at the structure, which DFT may not use (15 atoms): 18 s on 4 vCPUs (AMD EPYC).", "r²SCAN+rVV10 single point, 3 runs (15 atoms): from 11 s (18 k-points) to 23 s (100 k-points) on 4 vCPUs (Intel Xeon), summing to 55 s.", "r²SCAN+rVV10 relaxation (15 atoms, 18 k-points, 5 steps): 22 s on 4 vCPUs (Intel Xeon).", "r²SCAN+rVV10 single point with band energies (15 atoms, 18 k-points, bands at 25 k-points): 5 s on 16 vCPUs (AMD EPYC).", "r²SCAN+rVV10 single point with band energies (15 atoms, 18 k-points, bands at 14 k-points): 11 s on 4 vCPUs (Intel Xeon).", "r²SCAN+rVV10+SOC single point with band energies (15 atoms, 18 k-points, bands at 11 k-points): 8 s on 16 vCPUs (AMD EPYC).", "Together these used 11 vCPU-minutes."]}}